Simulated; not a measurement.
{"formula": "KAuPaTe3", "space_group": "Cmcm", "property": "magnetic ordering temperature, exchange couplings and magnons", "method": {"name": "r²SCAN linear response, with a classical Monte Carlo", "program": "The DFT code and UppASD 6.0.2", "known_error": "Our tests had too few crystals with such spins to give its error."}, "notes": ["The spins are turned slightly, with all the electrons free to relax, and the energy is mapped on E = −Σ J e·e over pairs of unit vectors, so a positive J favours parallel spins.", "The response is on a k-mesh of 40 points, with 252 empty bands and a smearing of 0.05 eV.", "The Curie–Weiss temperature is much rougher than an ordering temperature, and can have the wrong sign where couplings compete.", "With the same couplings, quantum spins S would have mean-field and Curie–Weiss temperatures (S + 1)/S times as large as these classical ones.", "The remaining notes are on the crystal's structure and ground state.", "Few compounds of Pa have been made, so a missing competing phase is likelier than usual.", "A partly filled 5f shell has several states in r²SCAN, and a calculation can end in one that is up to 0.1 eV per atom above the lowest, with another gap and another ranking of the magnetic orders.", "With moments on an open 5f shell, the gap in r²SCAN+rVV10 was typically one to two thirds of HSE06's in our tests, both without spin–orbit coupling, which may narrow them.", "With spin–orbit coupling a gap in r²SCAN+rVV10 is usually too narrow, so it needn't be nearer the real one than the gap without.", "r²SCAN+rVV10 can choose the wrong magnetic order, or give one to a crystal that really has none."], "caution": "Some of these results are doubtful; see the notes after them.", "values": {"neel_temperature_K": null}, "structure": {"cell": {"a": 4.411, "b": 15.417, "c": 11.431}, "sites": [["K", "4c", 0, 0.2431, 0.25], ["Au", "4c", 0, 0.5348, 0.25], ["Pa", "4a", 0, 0, 0], ["Te", "4c", 0, 0.9224, 0.25], ["Te", "8f", 0, 0.3633, 0.5526]], "relaxed_in": "r²SCAN+rVV10", "starting_structure": "a calculated one from the Alexandria database"}, "ground_state": {"method": "r²SCAN+rVV10", "program": "dft", "energy_above_hull_meV_per_atom": 0, "magnetic_order": "antiferromagnetic"}, "notes_on_the_results": {"notes": ["Because of the f moments of Pa, none of the figures below is given as a value.", "In this calculation it is an insulator. Its spins are Pa 1.04 μB, with what they induce around them. Spin–orbit coupling is left out, and the functional describes the f moments of Pa badly, so what follows may be far from the truth.", "The chief couplings in meV, each with the first atom's number of such neighbours and how their spins lie: Pa–Pa −1.44 (2 at 4.41 Å, opposed), −1.14 (2 at 5.72 Å, opposed), +0.17 (4 at 7.22 Å, parallel), −0.33 (2 at 8.82 Å, parallel), −0.06 (4 at 10.16 Å, half opposed).", "All of one atom's couplings add up to: Pa +5.25 meV. In such a sum each counts as positive where it favours this order. The model fades them out between 7 and 14 Å, and each sum is of the faded ones, though the chief couplings are given whole. In the model, parallel spins lie 5.3 meV per spin above this order, with the structure held.", "This order isn't quite stable in the model, but cooling it in UppASD finds nothing that is lower by a thousandth of its energy.", "In a classical Monte Carlo (UppASD) it orders at 8.0 K, against 20 K in mean field. In two directions or three the order has next to no stiffness against a slow twist, since its couplings are weak there, or cancel. The Monte Carlo's figure then rests on what little holds the order together, and on the shape of the sample that was simulated, so it isn't given as a value. Whether and where the real crystal orders would also depend on quantum fluctuations and on the anisotropy, which is left out. The Curie–Weiss temperature is −21 K for these classical spins.", "Magnons, by UppASD's linear spin-wave theory without anisotropy: their band is 13 meV wide, and long waves travel at 6.4 km/s in the fastest direction. The long waves' speed in the slowest direction couldn't be settled.", "In our tests this response put near neighbours' couplings up to about 4 meV too far in favour of the order that it started from. With couplings as weak as these, that can decide whether the order is stable, and raise its temperature and its magnons' energies and speeds.", "The remaining notes are on the crystal's structure and ground state.", "The ground state's moments on protactinium are the spins alone, without the orbital moments that spin–orbit coupling brings. The real moments on protactinium, and their order, may be quite different, or they may vanish.", "The ground state's band edges weren't searched for again with spin–orbit coupling, so its gap with that may be too wide."]}, "run_times": {"this_property": ["r²SCAN single point (24 atoms, 20 k-points, spin-polarised, light settings): 37 s on 16 vCPUs (Intel Xeon).", "r²SCAN single point with exchange couplings (24 atoms, 40 k-points, spin-polarised): 17 min on 32 vCPUs (Intel Xeon).", "UppASD, classical Heisenberg Monte Carlo temperature scan with the model's ground state and spin waves (4 spins and 116 couplings per cell, supercells of some thousands of spins): 35 s on 16 vCPUs (AMD EPYC).", "Together these used 9.5 vCPU-hours."]}}